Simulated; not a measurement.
{"material": "I4₁md NbAs(103) on R-3m Bi(0001)", "family": "joints between two conductors", "design": {"substrate": "Bi", "film": "NbAs", "fit": 1}, "method": "One abrupt interface between two stoichiometric slabs in vacuum, at 0 K, with the film strained to the substrate. Indices are on the axes of each space group's standard setting. Each crystal was relaxed beforehand in r²SCAN+rVV10 in VASP. The learned potential PET-MAD ranked its faces and endings, and with D3 chose the arrangement, and but for magnetic metals and some other magnets set the film's thinning and inner displacements and each slab's far face, which DFT holds as they are. r²SCAN+rVV10 in our DFT code (PAW, 480 eV, dipole correction) relaxed up to 6 Å on each side of the interface, and the same atoms of each slab alone, for up to three pairs of endings. The values are those of the pair with the highest work of separation less the cost of its two cuts, which is the potential's less what the bare slabs gain in DFT.", "check_against_measurements": {"summary": "The works were compared with published values for 30 pairs. The 6 pairs of solid elements, whose values rest on estimated surface energies, were 0.27 J/m² off (root mean square), but the 24 of a metal on a carbide, nitride or boride, mostly measured as liquid drops and then raised by 28% (the median by which the solid metals' calculated surface energies exceed their liquids' measured surface tensions), were 1.3 J/m² too high on average, and their differences hardly beat predicting none (1.15 against 1.26 J/m²). The work functions of 41 faces, nearly all of elements, were 0.31 eV off, and 0.11 eV too low on average. Works between other compounds, and the distance, are unchecked. About a fifth of the library was added after this comparison: most of its magnets, ordered alloys and semimetals, every crystal of over 24 atoms, and those with Pr, Nd or a noble gas.", "properties": {"work of separation": {"bar": "missed, with an error in a change of 1.18 J/m², against a bar of 0.45 and 1.44 for predicting no change", "least_change_taken_as_resolved": "1.45 J/m²"}, "contact potential": {"bar": "missed, with an error in a change of 0.41 eV, against a bar of 0.30 and 0.82 for predicting no change", "least_change_taken_as_resolved": "0.45 eV"}}}, "warnings": ["Nothing tests how far the two crystals would react in time, or whether this interface could be grown. Other faces, endings or oxygen contents can give very different values."], "caution": "Some of these results are doubtful; see the notes after them.", "substrate": {"formula": "Bi", "space_group": "R-3m", "lattice_lengths_A": [4.524, 4.524, 12.052], "face": "(0001)", "cells_in_the_ending": 1, "outer_planes_before_relaxing": "Bi, Bi at 1.6 Å", "bare_work_function_eV": 4.12}, "film": {"formula": "NbAs", "space_group": "I4_1md", "lattice_lengths_A": [3.454, 3.454, 11.718], "face": "(103)", "cells_in_the_ending": 1, "outer_planes_before_relaxing": "As, NbAs at 0.7 Å, Nb at 1.3 Å, As at 2.6 Å", "on_the_relaxed_bare_face": "each element's outermost atom lies at a depth of 0.0 Å for As and 0.8 Å for Nb", "note": "The lattice lengths are the unstrained crystal's, and the bare levels the strained film's.", "bare_work_function_eV": 4.86}, "fit": "4 cells of NbAs(103) on 6 of Bi(0001), with [3-3-1] along [1-210], in 106.3 Å² and 116 atoms; the film is strained by +3.0% and −4.5% in the plane and +1.1% along its normal", "values": {"work_of_separation_J_per_m2": 0.7, "shortest_distance_across_A": 2.95, "contact_potential_eV": 0.74}, "standard_errors": {}, "definitions": {"work_of_separation_J_per_m2": "The energy to part the interface into two relaxed slabs, with the film still strained.", "shortest_distance_across_A": "The shortest distance between an atom of the substrate and one of the film.", "contact_potential_eV": "The film's work function less the substrate's, on the bare faces that join."}, "search": ["the learned potential PET-MAD, with D3's dispersion, relaxed 32 placings, and has a work of separation of 0.89 J/m² for this one", "Bi ends, before relaxing and in one cell of its face, in Bi, Bi at 1.6 Å", "NbAs ends, before relaxing and in one cell of its face, in As, NbAs at 0.7 Å, Nb at 1.3 Å, As at 2.6 Å"], "other_endings": [], "bonding": "shortest distance across 2.95 Å (As–Bi, the film's atom first); contacts within 1.17 times their covalent radii and 0.7 Å of both atoms' shortest: As–Bi 1.9 per nm² at 2.95–2.98 Å, Nb–Bi 4.7 per nm² at 3.04–3.62 Å", "structure": {"cell_A": [[-9.047, 0.0, 0.0], [2.262, -11.753, 0.0], [0.0, 0.0, 38.4]], "symbols": "Bi Bi Bi Bi Bi Bi Bi Bi Bi Bi Bi Bi Bi Bi Bi Bi Bi Bi Bi Bi Bi Bi Bi Bi Bi Bi Bi Bi Bi Bi Bi Bi Bi Bi Bi Bi Nb Nb As As Nb Nb As As Nb Nb As As Nb Nb As As Nb Nb As As Nb Nb As As Nb Nb As As Nb Nb As As Nb Nb As As Nb Nb As As Nb Nb As As Nb Nb As As Nb Nb As As Nb Nb As As Nb Nb As As Nb Nb As As Nb Nb As As Nb Nb As As Nb Nb As As Nb Nb As As", "substrate_atoms": 36, "positions_from_the_learned_potential_A": [[-4.53, -5.22, 7.47], [-2.27, -3.91, 9.07], [-2.26, -6.53, 11.62], [-4.52, -5.24, 13.22], [0.04, -7.74, 15.57], [-2.15, -6.46, 17.26], [-6.79, -1.3, 7.47], [-2.27, -11.75, 9.07], [-4.53, -2.61, 11.62], [-6.78, -1.31, 13.22], [-2.35, -3.9, 15.53], [-4.61, -2.66, 17.18], [-0.01, -5.22, 7.47], [-6.79, -3.91, 9.07], [-6.79, -6.53, 11.62], [0.01, -5.23, 13.23], [-4.5, -7.86, 15.83], [-6.8, -6.49, 17.3], [-2.27, -1.3, 7.47], [2.25, -11.75, 9.07], [-0.0, -2.61, 11.62], [-2.25, -1.31, 13.22], [-6.87, -3.94, 15.57], [-0.06, -2.58, 17.11], [-2.27, -9.14, 7.47], [-0.01, -7.83, 9.07], [-0.0, -10.45, 11.62], [-2.27, -9.14, 13.24], [2.22, -11.7, 15.53], [-0.02, -10.36, 17.16], [-6.79, -9.14, 7.47], [-4.53, -7.83, 9.07], [-4.53, -10.45, 11.62], [-6.78, -9.14, 13.22], [-4.54, -0.02, 15.6], [-4.54, -10.59, 17.3], [0.92, -11.52, 30.62], [-3.4, -10.43, 30.3], [-3.85, -0.27, 30.93], [-0.72, -2.13, 29.86], [-0.81, -10.4, 28.71], [-0.29, -0.4, 27.89], [-3.24, -10.81, 27.84], [-2.75, -0.84, 27.22], [-2.77, -9.09, 25.94], [0.04, -10.91, 25.26], [-0.1, -0.71, 25.27], [-2.38, -11.33, 24.6], [-1.32, -1.94, 23.34], [-1.87, -9.64, 22.63], [0.21, -11.21, 22.67], [-8.26, -1.25, 22.04], [-3.24, -0.68, 20.74], [-0.37, -2.49, 20.12], [-1.77, -9.96, 20.0], [-1.06, -0.06, 19.48], [-6.43, -8.58, 30.62], [-1.71, -7.49, 30.3], [0.11, -9.09, 30.93], [-5.81, -10.95, 29.86], [0.89, -7.46, 28.71], [-5.38, -9.22, 27.89], [-1.54, -7.88, 27.84], [1.21, -9.65, 27.22], [-1.08, -6.15, 25.94], [-7.31, -7.97, 25.26], [-5.19, -9.53, 25.27], [-0.68, -8.39, 24.6], [-6.41, -10.75, 23.35], [-0.18, -6.7, 22.63], [-7.15, -8.27, 22.66], [-4.31, -10.06, 22.06], [0.69, -9.49, 20.73], [-5.46, -11.28, 20.15], [-0.07, -7.05, 20.03], [-6.22, -8.85, 19.45], [-4.73, -5.64, 30.62], [-0.01, -4.55, 30.3], [-7.24, -6.15, 30.93], [-4.11, -8.01, 29.86], [-6.46, -4.52, 28.71], [-3.68, -6.28, 27.89], [0.15, -4.94, 27.84], [-6.14, -6.71, 27.22], [-8.43, -3.21, 25.94], [-5.61, -5.03, 25.26], [-3.5, -6.59, 25.27], [1.01, -5.46, 24.6], [-4.72, -7.81, 23.34], [-7.53, -3.76, 22.63], [-5.45, -5.33, 22.66], [-2.62, -7.13, 22.06], [-6.68, -6.53, 20.7], [-3.83, -8.36, 20.17], [-7.38, -4.06, 20.01], [-4.5, -5.9, 19.47], [-3.04, -2.71, 30.62], [-7.36, -1.61, 30.3], [-5.55, -3.21, 30.93], [-2.41, -5.07, 29.86], [-4.77, -1.58, 28.71], [-1.99, -3.34, 27.89], [-7.2, -2.0, 27.84], [-4.44, -3.78, 27.22], [-6.73, -0.27, 25.94], [-3.91, -2.1, 25.26], [-1.8, -3.65, 25.27], [-6.34, -2.52, 24.6], [-3.02, -4.87, 23.34], [-5.83, -0.82, 22.63], [-3.75, -2.4, 22.67], [-0.92, -4.19, 22.03], [-4.95, -3.61, 20.71], [-2.11, -5.47, 20.15], [-5.68, -1.12, 20.0], [-2.74, -3.01, 19.5]], "relaxed_positions_A": [[-4.53, -5.22, 7.47], [-2.27, -3.91, 9.07], [-2.26, -6.53, 11.62], [-4.53, -5.22, 13.23], [0.05, -7.77, 15.57], [-2.15, -6.49, 17.28], [-6.79, -1.3, 7.47], [-2.27, -11.75, 9.07], [-4.53, -2.61, 11.62], [-6.79, -1.3, 13.24], [-2.34, -3.94, 15.54], [-4.58, -2.68, 17.22], [-0.01, -5.22, 7.47], [-6.79, -3.91, 9.07], [-6.79, -6.53, 11.62], [0.01, -5.21, 13.25], [-4.52, -7.88, 15.89], [-6.85, -6.5, 17.35], [-2.27, -1.3, 7.47], [2.25, -11.75, 9.07], [-0.0, -2.61, 11.62], [-2.25, -1.3, 13.25], [-6.87, -3.97, 15.59], [-0.06, -2.57, 17.12], [-2.27, -9.14, 7.47], [-0.01, -7.83, 9.07], [-0.0, -10.45, 11.62], [-2.27, -9.12, 13.26], [2.28, -11.69, 15.56], [0.04, -10.38, 17.2], [-6.79, -9.14, 7.47], [-4.53, -7.83, 9.07], [-4.53, -10.45, 11.62], [-6.79, -9.12, 13.23], [-4.48, -0.05, 15.66], [-4.46, -10.59, 17.38], [0.87, -11.47, 30.65], [-3.45, -10.38, 30.33], [-3.9, -0.23, 30.96], [-0.76, -2.09, 29.89], [-0.86, -10.35, 28.74], [-0.34, -0.36, 27.91], [-3.29, -10.77, 27.87], [-2.8, -0.79, 27.25], [-2.82, -9.04, 25.96], [-0.0, -10.87, 25.29], [-0.15, -0.67, 25.3], [-2.43, -11.29, 24.63], [-1.35, -1.92, 23.36], [-1.9, -9.6, 22.64], [0.18, -11.19, 22.69], [-8.29, -1.24, 22.07], [-3.28, -0.68, 20.74], [-0.38, -2.46, 20.14], [-1.78, -9.98, 19.99], [-1.07, -0.06, 19.51], [-6.48, -8.54, 30.65], [-1.76, -7.44, 30.33], [0.06, -9.04, 30.96], [-5.85, -10.9, 29.89], [0.84, -7.41, 28.74], [-5.43, -9.17, 27.91], [-1.59, -7.83, 27.87], [1.16, -9.61, 27.25], [-1.12, -6.1, 25.96], [-7.35, -7.93, 25.29], [-5.24, -9.48, 25.3], [-0.73, -8.35, 24.63], [-6.44, -10.72, 23.36], [-0.21, -6.66, 22.65], [-7.18, -8.24, 22.68], [-4.34, -10.04, 22.06], [0.66, -9.48, 20.74], [-5.49, -11.27, 20.16], [-0.08, -7.06, 20.04], [-6.24, -8.85, 19.45], [-4.78, -5.6, 30.65], [-0.06, -4.5, 30.33], [-7.29, -6.1, 30.96], [-4.16, -7.96, 29.89], [-6.51, -4.47, 28.74], [-3.73, -6.23, 27.91], [0.1, -4.89, 27.87], [-6.19, -6.67, 27.25], [-8.47, -3.16, 25.96], [-5.66, -4.99, 25.29], [-3.55, -6.54, 25.3], [0.96, -5.41, 24.63], [-4.75, -7.79, 23.36], [-7.55, -3.72, 22.65], [-5.48, -5.31, 22.68], [-2.65, -7.13, 22.07], [-6.7, -6.53, 20.72], [-3.82, -8.34, 20.14], [-7.42, -4.09, 20.02], [-4.53, -5.92, 19.45], [-3.08, -2.66, 30.65], [-7.41, -1.57, 30.33], [-5.6, -3.16, 30.96], [-2.46, -5.03, 29.89], [-4.82, -1.54, 28.74], [-2.04, -3.29, 27.91], [-7.25, -1.95, 27.87], [-4.49, -3.73, 27.25], [-6.78, -0.22, 25.96], [-3.96, -2.05, 25.29], [-1.85, -3.6, 25.3], [-6.39, -2.47, 24.63], [-3.05, -4.85, 23.35], [-5.85, -0.78, 22.64], [-3.78, -2.37, 22.68], [-0.94, -4.18, 22.04], [-4.99, -3.62, 20.73], [-2.13, -5.48, 20.15], [-5.72, -1.16, 20.0], [-2.74, -3.03, 19.54]], "largest_force_eV_per_A": 0.025}, "notes_on_the_results": {"warnings": ["Bi has few states at its Fermi level, which its faces, strain or doping can therefore move, and it's calculated without spin–orbit coupling."]}, "run_times": ["structure search with the learned potential PET-MAD and D3 (116 atoms): 156 s on 16 vCPUs (AMD EPYC).", "r²SCAN+rVV10 relaxation of a slab in our DFT code, 3 runs (36 to 116 atoms): 39 to 325 s each on 16 vCPUs (Intel Xeon).", "r²SCAN+rVV10 single point of a slab in our DFT code (116 atoms): 528 s on 60 vCPUs (Intel Xeon).", "r²SCAN+rVV10 single point of a slab in our DFT code, 2 runs (36 to 80 atoms): 152 to 503 s each on 16 vCPUs (Intel Xeon)."]}